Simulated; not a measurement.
{"formula": "In2Te3", "space_group": "Imm2", "property": "effective masses", "method": {"name": "r²SCAN+rVV10 without spin–orbit coupling or phonons, as the bare bands' conductivity masses, averaged over each edge's carriers at 300 K", "program": "The DFT code and BoltzTraP2 26.3.1", "known_error": "In our tests against HSE06 with spin–orbit coupling, r²SCAN's mean masses were 8% off for the electrons of 12 semiconductors and 13% off for the holes of nine, which were mostly too light."}, "notes": ["A carrier's mass is the harmonic mean over directions.", "The distance to the next band is the least at one k-point, among the states within 0.1 eV of the edge.", "Spin–orbit coupling on its heavy atoms can change the masses markedly.", "Coordinates of k are in the reciprocal axes of the conventional cell.", "The remaining notes are on the crystal's structure and ground state.", "Without spin–orbit coupling, a narrow gap in r²SCAN+rVV10 of a compound of Sb, Te, Hg or Tl can be too wide as well as too narrow."], "caution": "The crystal's structure or ground state is in some doubt; see the notes after the results.", "values": {"electron_mass_mₑ": 0.13, "electron_masses_by_direction_mₑ": {"along a": 0.11, "along c": 0.13, "along b": 0.15}, "electron_density_of_states_mass_mₑ": 0.12, "effective_density_of_conduction_states_at_300_K_per_cm3": 1e+18, "conduction_bottom_at": "Γ", "distance_to_the_next_conduction_band_eV": 1.41, "hole_mass_mₑ": 0.63, "hole_masses_by_direction_mₑ": {"along a": 0.27, "along c": 1.1, "along b": 8.1}, "hole_density_of_states_mass_mₑ": 1.3, "effective_density_of_valence_states_at_300_K_per_cm3": 3.7e+19, "valence_top_at": "zone-boundary point k = (0, 1, 0)", "distance_to_the_next_valence_band_eV": 0.66}, "measured": ["Measured on In2Te3 (α, F-43m): electron mass 0.7 m_e (density-of-states).", "Measured on In2Te3 (F-43m): electron mass 0.7 m_e (300 K).", "Measured on In2Te3 (α, cubic, F-43m): electron mass 0.7 m_e.", "Measured on In2Te3 (F-43m): hole mass 1.23 m_e (300 K).", "Measured on In2Te3 (α (ordered, low-temperature), F-43m): hole mass 1.1 m_e (approximate, from transport in intrinsic region).", "Measured on In2Te3 (α, F-43m): hole mass 1.23 m_e.", "Measured on In2Te3 (α, F-43m): hole mass 1.23 m_e (334 K, Hall effect)."], "structure": {"cell": {"a": 4.377, "b": 13.178, "c": 6.247}, "sites": [["In", "4d", 0, 0.16, 0], ["Te", "2a", 0, 0, 0.2784], ["Te", "4d", 0, 0.3502, 0.2085]], "relaxed_in": "r²SCAN+rVV10", "starting_structure": "a calculated one from the Materials Project"}, "ground_state": {"method": "r²SCAN+rVV10", "program": "dft", "energy_above_hull_meV_per_atom": 9, "magnetic_order": "none"}, "notes_on_the_results": {"notes": ["The remaining notes are on the crystal's structure and ground state.", "The crystal lies 9 meV per atom above another structure of this formula, one from our own calculations in space group Cc."]}, "run_times": {"this_property": ["r²SCAN+rVV10 single point with band energies (5 atoms, 135 k-points, bands at 65 k-points): 14 s on 4 vCPUs (AMD EPYC).", "r²SCAN+rVV10 single point with band energies, 5 runs (5 atoms, 135 k-points): from 7 s (bands at 320 k-points) to 11 s (bands at 223 k-points) on 16 vCPUs (AMD EPYC), summing to 43 s.", "BoltzTraP2, band interpolation and Boltzmann transport (5 atoms, 2 bands, 712 irreducible k-points): 28 s on 4 vCPUs (AMD EPYC).", "Together these used 14 vCPU-minutes."]}}